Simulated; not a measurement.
{"formula": "ZnCrSiO5", "space_group": "P-1", "property": "band gap and magnetic moments under pressure", "method": {"name": "r²SCAN+U (U = 1 eV on Cr), from cells of slightly less and more volume with the shape and atoms relaxed, at 0 K", "program": "dft", "known_error": "In our tests of r²SCAN on nine mostly stiff crystals without moments, the gap's dE/d ln V was on average 1.0 eV from the measured one and its dE/dP 7 meV per GPa, though a soft crystal's error per GPa can be many times that, and those tests say nothing of a magnet's slopes."}, "notes": ["The remaining notes are on the crystal's structure and ground state.", "r²SCAN+U can choose the wrong magnetic order, or give one to a crystal that really has none."], "caution": "Some of these results are doubtful; see the notes after them.", "values": {"gap_slope_with_pressure_meV_per_GPa": null, "gap_slope_with_log_volume_eV": null, "least_direct_gap_slope_with_log_volume_eV": null, "log_moment_slope_with_log_volume": null, "hydrostatic_bulk_modulus_GPa": null}, "structure": {"cell": {"a": 5.247, "b": 5.332, "c": 6.948, "alpha": 107.31, "beta": 107.8, "gamma": 98.52}, "sites": [["Zn", "2i", 0.2626, 0.6344, 0.2412], ["Cr", "1a", 0, 0, 0], ["Cr", "1b", 0, 0, 0.5], ["Si", "2i", 0.3206, 0.6314, 0.7471], ["O", "2i", 0.0868, 0.938, 0.256], ["O", "2i", 0.1305, 0.6715, 0.8958], ["O", "2i", 0.2278, 0.7483, 0.554], ["O", "2i", 0.32, 0.3082, 0.6546], ["O", "2i", 0.3495, 0.2483, 0.1063]], "relaxed_in": "r²SCAN+U (U = 1 eV on Cr)", "starting_structure": "a calculated one from the Alexandria database"}, "ground_state": {"method": "r²SCAN+U", "program": "dft", "energy_above_hull_meV_per_atom": 90, "band_gap_eV": 0.3, "magnetic_order": "ferromagnetic", "kind_of_order_is_decided_in_this_method": false}, "notes_on_the_results": {"notes": ["Under pressure the structure rearranges, with atoms moving by up to 0.06 Å, so the numbers that follow may be far off, and don't count as results. With 1% less and more volume (steps of 0.01 in ln V), and the shape and atoms relaxed, in the same magnetic order, the pressure changes by +1.25 and −1.32 GPa, which is a bulk modulus of 128 GPa. Each 1% of volume changes a by 0.47%, b by 0.22% and c by 0.34%, and the angles too. The r²SCAN+U gap changes by +15 meV when squeezed and by −9 meV when stretched. Those make no single slope. The squeezed side alone gives a dE/d ln V of −1.55 eV and the stretched side −0.89, and neither counts as a result. The least direct gap changes by +18 meV when squeezed and by −13 meV when stretched. Those make no single slope. The squeezed side alone gives a dE/d ln V of −1.84 eV and the stretched side −1.30, and neither counts as a result. The integral of the spin density's size, which is 0.32 μB per atom, changes by −0.59% when squeezed and by +0.67% when stretched, so d ln m/d ln V is 0.63. The net moment doesn't change.", "The remaining notes are on the crystal's structure and ground state.", "The magnetic order is undecided, since the lowest states are too close to rank with confidence.", "The gap depends on the order: in r²SCAN+U and on the same k-points, another state, with opposed spins and no net moment, has a gap that is 0.21 eV wider.", "In our tests on oxides of tetravalent or pentavalent Cr, so narrow a gap in r²SCAN with a U was typically a quarter of HSE06's. So it may be several times too narrow, though the only one that we could set against measurement was too wide."]}, "run_times": {"this_property": ["r²SCAN+U relaxation in a fixed cell, 11 runs (16 atoms, 245 k-points, spin-polarised): from 39 s (1 step) to 2.6 min (6 steps) on 16 vCPUs, summing to 16 min.", "r²SCAN+U single point with band energies, 3 runs (16 atoms, 245 k-points, bands at 96 k-points, spin-polarised): 29 to 34 s each on 16 vCPUs (Intel Xeon), summing to 92 s.", "Together these used 4.7 vCPU-hours."]}}